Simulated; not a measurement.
{"formula": "Bi2S6O21", "space_group": "P-1", "property": "point defect", "of": {"defect": "interstitial Li"}, "method": {"name": "HSE06 supercell at one k-point, with the atoms relaxed from where r²SCAN left them after a search in PBEsol, and corrected for its size, with r²SCAN's changes of energy in a larger supercell of 232 atoms", "program": "VASP 6.6.1, with our DFT code for the band gap and the permittivities, and pydefect 0.10.1 for the correction", "known_error": "This sort of defect wasn't checked systematically, but donors' levels deeper than 0.1 eV were 0.3 eV from measured ones on average, and anion vacancies' 0.5 eV; those tests had no larger supercell and no relaxation in the hybrid."}, "notes": ["Charges from +1 to −1 were calculated, in a supercell of 116 atoms whose images lie 11.8 Å apart. There, at one mean-value k-point, away from Γ, VASP relaxed 67 defect structures with PBEsol, and then, with r²SCAN, the best at each charge that the defect held. A relaxation stops, often at its first step in the second functional, once it is predicted to gain under 4 meV more in the first or 8 meV in the second, and that gain is counted. One that runs out of steps may have up to 50 meV left. The size correction (after Kumagai and Oba) uses a static permittivity of 9.9 to 17.2 by axis.", "A charge more negative than 0 would be unusual for this defect, and isn't counted.", "Only its likeliest places were calculated, so a lower one may have been missed. Only the nearest neighbours are listed, so longer bonds may be left out.", "In such a compound of Bi, HSE06's gap may be too wide as well as too narrow, and the levels' depths err with it.", "The remaining notes are on the crystal's structure and ground state.", "With spin–orbit coupling a gap in r²SCAN is usually too narrow, so it needn't be nearer the real one than the gap without."], "caution": "Some of these results are doubtful; see the notes after them.", "structure": {"cell": {"a": 6.623, "b": 10.239, "c": 11.66, "alpha": 90.78, "beta": 96.42, "gamma": 94.46}, "sites": [["Bi", "2i", 0.0821, 0.0927, 0.2639], ["Bi", "2i", 0.3326, 0.4138, 0.7196], ["S", "2i", 0.0812, 0.8112, 0.4512], ["S", "2i", 0.1413, 0.445, 0.2375], ["S", "2i", 0.172, 0.1672, 0.9297], ["S", "2i", 0.2023, 0.6686, 0.9063], ["S", "2i", 0.4268, 0.0694, 0.7733], ["S", "2i", 0.4586, 0.7022, 0.5398], ["O", "2i", 0.0028, 0.9106, 0.1304], ["O", "2i", 0.0054, 0.5087, 0.6904], ["O", "2i", 0.0236, 0.422, 0.1108], ["O", "2i", 0.0314, 0.8035, 0.569], ["O", "2i", 0.0747, 0.2476, 0.6344], ["O", "2i", 0.16, 0.9409, 0.42], ["O", "2i", 0.1761, 0.7761, 0.8259], ["O", "2i", 0.1834, 0.1666, 0.0529], ["O", "2i", 0.206, 0.2969, 0.8826], ["O", "2i", 0.2148, 0.3203, 0.2734], ["O", "2i", 0.2256, 0.703, 0.0254], ["O", "2i", 0.2433, 0.0081, 0.707], ["O", "2i", 0.2609, 0.7162, 0.442], ["O", "2i", 0.306, 0.5423, 0.2217], ["O", "2i", 0.3455, 0.5789, 0.8708], ["O", "2i", 0.3702, 0.0881, 0.9049], ["O", "2i", 0.3736, 0.6258, 0.6294], ["O", "2i", 0.4087, 0.0141, 0.2096], ["O", "2i", 0.4178, 0.3733, 0.5282], ["O", "2i", 0.4577, 0.1683, 0.426], ["O", "2i", 0.4846, 0.1992, 0.7338]], "relaxed_in": "r²SCAN", "starting_structure": "a calculated one from the Materials Project"}, "values": {"host_band_gap_eV": 6.02, "stable_charges": [1], "further_charges_may_be_stable": true, "transition_levels": []}, "ground_state": {"method": "r²SCAN", "program": "our DFT code", "energy_above_hull_meV_per_atom": 0, "magnetic_order": "none"}, "notes_on_the_results": {"notes": ["VASP then relaxed the perfect cell and three of the defect's structures in HSE06, on the same lattice. The perfect cell's atoms moved by up to 0.06 Å, which gained 0.42 eV, and the defect's structures were given the same moves beforehand. The valence-band top is the perfect cell's highest level, moved by r²SCAN's step from its k-point to the true top. The gap of 6.02 eV is HSE06's by our DFT code on r²SCAN's structure, plus the 0.07 eV by which relaxing widened it at the cell's k-point. These values leave out spin–orbit coupling, which narrows the ground state's gap by 1.14 eV.", "The study in r²SCAN has these doubts. At a charge of −1, but for the move of the conduction-band bottom to HSE06's, electrons are bound hardly more deeply than in the perfect crystal, if at all, and may lie on the host. So that charge isn't counted. Whether a charge more negative than +1 is stable isn't known, since that turns on an energy that this method can't give. The hybrid started only from its structures, so a level beside a charge of −1 isn't settled here either.", "With r²SCAN, VASP also relaxed the states that are stable or nearly so in a larger supercell, of 232 atoms whose images lie 15.4 Å apart, and corrected them likewise. That changed their energies by +0.03 eV at +1, +0.02 eV at 0 and −0.09 eV at −1. HSE06 wasn't run in that cell, and its energies at those charges are given the same changes.", "As the Fermi level rises through the gap, the defect's charge seems to go from +1 to −1. (+1/−1) isn't settled, and came out 3.65 eV above the valence-band top and 2.37 eV below the conduction-band bottom. It takes more than one electron at once (negative U), and there the charge 0 lies 0.93 eV higher.", "Counting from the valence-band top, the study from r²SCAN's energies, in HSE06's gap of 5.95 eV on r²SCAN's structure, has (+1/−1) at 3.48 eV. Not all of that study's levels are settled.", "At a charge of +1, it has 4 O at 1.92 to 2.26 Å. At a charge of −1, it has 4 O at 1.95 to 2.27 Å, and 2 O atoms have moved 1.2 to 1.4 Å off their sites.", "The defect's own relaxation in HSE06 gained 0.02 eV at +1, 0.06 eV at 0 and 0.05 eV at −1.", "At a charge of −1 the defect has more electrons than its kind usually holds. The extra electrons may be trapped on the host's atoms beside it, and no run shows whether they would be lower if trapped far away.", "The remaining notes are on the crystal's structure and ground state.", "The ground state's band edges weren't searched for again with spin–orbit coupling, so its gap with that may be too wide.", "Without spin–orbit coupling, a wide gap in r²SCAN of an oxide of Bi is typically within about 10% of the measured edge of absorption."]}, "run_times": {"this_property": ["Our DFT code, r²SCAN single point, 2 runs (58 atoms): 15 s (16 k-points) and 37 s (60 k-points) on 16 vCPUs (AMD EPYC).", "Our DFT code, HSE06 single point with band energies (58 atoms, 8 k-points, bands at 4 k-points): 5.1 min on 32 vCPUs (AMD EPYC).", "Our DFT code, r²SCAN single point with band energies (58 atoms, 30 k-points, bands at 4 k-points): 27 s on 16 vCPUs (AMD EPYC).", "Our DFT code, r²SCAN DFPT Γ-point phonons, permittivity and Born charges with their ground state (58 atoms, 16 k-points, further k-points of its own for the field's response): 5.3 min on 16 vCPUs (AMD EPYC).", "pydefect, finite-size charge corrections, 70 runs: 2 to 5 s each on 4 vCPUs, summing to 2.8 min.", "Its runs, timed or not, include those on the perfect crystal, and the semilocal search for the defect's structures."]}}